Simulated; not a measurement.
{"formula": "Pd8Sn2As", "space_group": "P4/mmm", "property": "plasma frequency and Fermi velocity", "method": {"name": "r²SCAN", "program": "The DFT code and BoltzTraP2 26.3.1", "known_error": "In our tests on 28 metals, its plasma frequencies missed the measured ones by 13% in the median and were mostly too high, most of all in the magnets Fe and FeSn, at 1.7 and 2.6 times the measured."}, "notes": ["BoltzTraP2 interpolated the bands from 288 irreducible k-points. The sums over the Fermi surface are at 300 K, without spin–orbit coupling. The plasma frequency is Drude's, unscreened. All electrons are taken to have one mean free path λ, which isn't calculated. Correlations that make electrons heavier are left out."], "values": {"plasma_frequency_eV": 3.22, "rms_fermi_velocity_1e5_m_per_s": 3.8, "resistivity_times_mean_free_path_1e-16_ohm_m2": 20.5, "lowest_plasma_frequency_eV": 3.14, "highest_plasma_frequency_eV": 3.26, "resistivity_times_mean_free_path_along_best_axis_1e-16_ohm_m2": 19.8, "resistivity_times_mean_free_path_along_worst_axis_1e-16_ohm_m2": 22.2}, "structure": {"cell": {"a": 4.021, "c": 10.98}, "sites": [["Pd", "2e", 0, 0.5, 0.5], ["Pd", "2g", 0, 0, 0.3192], ["Pd", "4i", 0, 0.5, 0.1364], ["Sn", "2h", 0.5, 0.5, 0.3196], ["As", "1a", 0, 0, 0]], "relaxed_in": "r²SCAN", "starting_structure": "a calculated one, made by putting other elements into a structure from the Materials Project or the Crystallography Open Database and relaxing it with the learned potential PET-OMat"}, "ground_state": {"method": "r²SCAN", "program": "dft", "energy_above_hull_meV_per_atom": 0, "magnetic_order": "none"}, "notes_on_the_results": {"notes": ["The plasma frequency is 3.26 eV in the ab plane and 3.14 along c, with a root mean square of 3.22. On their own k-mesh, these sums have 0.44 states per eV and atom at the Fermi level.", "The resistivity times λ is 19.8 × 10⁻¹⁶ Ω m² in the ab plane and 22.2 along c, with a harmonic mean of 20.5."]}, "run_times": {"this_property": ["r²SCAN single point with band energies (11 atoms, 256 k-points, bands at 50 k-points): 19 s on 4 vCPUs (AMD EPYC).", "r²SCAN single point with band energies, 4 runs (11 atoms, 256 k-points): from 11 s (bands at 126 k-points) to 21 s (bands at 320 k-points) on 16 vCPUs (AMD EPYC), summing to 66 s.", "BoltzTraP2, band interpolation and Boltzmann transport, 3 runs (11 atoms): from 5 s (8 bands, 126 irreducible k-points) to 6 s (7 bands, 288 irreducible k-points) on 4 vCPUs (AMD EPYC), summing to 17 s.", "Together these used 20 vCPU-minutes."]}}